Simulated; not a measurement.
{"formula": "Y6PdAg5", "space_group": "Cmmm", "property": "plasma frequency and Fermi velocity", "method": {"name": "r²SCAN", "program": "The DFT code and BoltzTraP2 26.3.1", "known_error": "In our tests on 28 metals, its plasma frequencies missed the measured ones by 13% in the median and were mostly too high, most of all in the magnets Fe and FeSn, at 1.7 and 2.6 times the measured."}, "notes": ["BoltzTraP2 interpolated the bands from 2290 irreducible k-points. The sums over the Fermi surface are at 300 K, without spin–orbit coupling. The plasma frequency is Drude's, unscreened. All electrons are taken to have one mean free path λ, which isn't calculated. Correlations that make electrons heavier are left out."], "structure": {"cell": {"a": 5.089, "b": 15.261, "c": 7.228}, "sites": [["Y", "4k", 0, 0, 0.243], ["Y", "8n", 0, 0.3369, 0.2472], ["Pd", "2b", 0.5, 0, 0], ["Ag", "2c", 0.5, 0, 0.5], ["Ag", "4i", 0, 0.1717, 0], ["Ag", "4j", 0, 0.1671, 0.5]], "relaxed_in": "r²SCAN", "starting_structure": "a calculated one from the Alexandria database"}, "values": {"plasma_frequency_eV": 4.55, "rms_fermi_velocity_1e5_m_per_s": 5.64, "resistivity_times_mean_free_path_1e-16_ohm_m2": 14.0, "lowest_plasma_frequency_eV": 4.41, "highest_plasma_frequency_eV": 4.66, "resistivity_times_mean_free_path_along_best_axis_1e-16_ohm_m2": 13.7, "resistivity_times_mean_free_path_along_worst_axis_1e-16_ohm_m2": 14.7}, "ground_state": {"method": "r²SCAN", "program": "dft", "energy_above_hull_meV_per_atom": 8, "magnetic_order": "none"}, "notes_on_the_results": {"notes": ["The plasma frequency is 4.66 eV along c, 4.59 along a and 4.41 along b, with a root mean square of 4.55. On their own k-mesh, these sums have 0.58 states per eV and atom at the Fermi level.", "The resistivity times λ is 13.7 × 10⁻¹⁶ Ω m² along a, 13.7 along c and 14.7 along b, with a harmonic mean of 14.0."]}, "run_times": {"this_property": ["r²SCAN single point with band energies, 11 runs (12 atoms, 160 k-points): from 11 s (bands at 60 k-points) to 42 s (bands at 764 k-points) on 16 vCPUs (AMD EPYC), summing to 5.0 min.", "BoltzTraP2, band interpolation and Boltzmann transport, 5 runs (12 atoms): from 5 s (9 bands, 60 irreducible k-points) to 39 s (10 bands, 2,290 irreducible k-points) on 4 vCPUs (AMD EPYC), summing to 74 s.", "Together these used 85 vCPU-minutes."]}}